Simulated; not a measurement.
{"formula": "RhO", "space_group": "P4_2/mmc", "property": "band gap", "method": {"name": "HSE06, without phonons or spin–orbit coupling", "program": "dft", "known_error": "In our tests HSE06 left no gap in two magnets that are measured to have one of about 1 eV or more."}, "notes": ["The calculation keeps the crystal's symmetry, so it could miss a gap that needs orbitals or charges to order, or atoms to pair.", "Spin–orbit coupling, which is left out, can open a gap in a partly filled 4d or 5d shell.", "An atomic sphere holds only a third to three quarters of a 4d or 5d ion's spin.", "The remaining notes are on the crystal's structure and ground state.", "Without a U, r²SCAN can turn an insulating oxide or halide with moments into a metal.", "r²SCAN can give a metal moments that are too large, or that the real one lacks, and can choose the wrong order."], "caution": "The crystal's structure or ground state is in some doubt; see the notes after the results.", "values": {"band_gap_eV": 0.0, "sizes_of_the_largest_moments_within_atomic_spheres_μB": {"Rh": 0.27}}, "structure": {"cell": {"a": 2.79, "c": 5.822}, "sites": [["Rh", "2c", 0, 0.5, 0], ["O", "2e", 0, 0, 0.25]], "relaxed_in": "r²SCAN", "starting_structure": "a calculated one from the Alexandria database"}, "ground_state": {"method": "r²SCAN", "program": "dft", "energy_above_hull_meV_per_atom": 71, "band_gap_eV": 0.0, "magnetic_order": "ferromagnetic", "kind_of_order_is_decided_in_this_method": false}, "notes_on_the_results": {"notes": ["Neither spin has a gap at the Fermi level in HSE06.", "The remaining notes are on the crystal's structure and ground state.", "The magnetic order is undecided, since the lowest states are too close to rank with confidence."]}, "run_times": {"this_property": ["HSE06 single point with band energies (4 atoms, 432 k-points, bands at 10 k-points, spin-polarised): 13 s on 16 vCPUs (AMD EPYC).", "PBEsol+U single point (4 atoms, 64 k-points, spin-polarised): 2 s on 4 vCPUs (AMD EPYC).", "HSE06 single point (4 atoms, 432 k-points, spin-polarised): 12 s on 16 vCPUs (AMD EPYC).", "Together these used 6.8 vCPU-minutes."]}}